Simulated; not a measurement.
{"formula": "Pd8Cu2Ga", "space_group": "C2/m", "property": "plasma frequency and Fermi velocity", "method": {"name": "r²SCAN", "program": "The DFT code and BoltzTraP2 26.3.1", "known_error": "In our tests on 28 metals, its plasma frequencies missed the measured ones by 13% in the median and were mostly too high, most of all in the magnets Fe and FeSn, at 1.7 and 2.6 times the measured."}, "notes": ["BoltzTraP2 interpolated the bands from 8854 irreducible k-points. The sums over the Fermi surface are at 300 K, without spin–orbit coupling. The plasma frequency is Drude's, unscreened. All electrons are taken to have one mean free path λ, which isn't calculated. Correlations that make electrons heavier are left out."], "caution": "Some of these results are doubtful; see the notes after them.", "values": {"plasma_frequency_eV": 3.93, "rms_fermi_velocity_1e5_m_per_s": 3.07, "resistivity_times_mean_free_path_1e-16_ohm_m2": 13.2, "lowest_plasma_frequency_eV": 3.42, "highest_plasma_frequency_eV": 4.46, "resistivity_times_mean_free_path_along_best_axis_1e-16_ohm_m2": 11.5, "resistivity_times_mean_free_path_along_worst_axis_1e-16_ohm_m2": 16.9}, "structure": {"cell": {"a": 13.682, "b": 3.916, "c": 6.098, "beta": 106.48}, "sites": [["Pd", "4i", 0.0956, 0, 0.4543], ["Pd", "4i", 0.18, 0, 0.9155], ["Pd", "4i", 0.3586, 0, 0.8066], ["Pd", "4i", 0.4543, 0, 0.2679], ["Cu", "4i", 0.274, 0, 0.363], ["Ga", "2a", 0, 0, 0]], "relaxed_in": "r²SCAN", "starting_structure": "a calculated one from the Alexandria database"}, "ground_state": {"method": "r²SCAN", "program": "dft", "energy_above_hull_meV_per_atom": 25, "magnetic_order": "none"}, "notes_on_the_results": {"notes": ["The plasma frequency is 4.46 eV at 26° from [101], 3.83 along b and 3.42 at 17° from [10−1], with a root mean square of 3.93. On their own k-mesh, these sums have 0.89 states per eV and atom at the Fermi level.", "The resistivity times λ is 11.5 × 10⁻¹⁶ Ω m² at 28° from [101], 12.3 along b and 16.9 at 15° from [10−1], with a harmonic mean of 13.2.", "These figures aren't quite converged: between the two densest k-meshes that were used, the lowest, the middle and the highest plasma frequency differ by 0.16, 0.12 and 0.20 eV, and their root mean square by 4%."]}, "run_times": {"this_property": ["r²SCAN single point with band energies, 23 runs (11 atoms, 336 k-points): from 12 s (bands at 128 k-points) to 41 s (bands at 805 k-points) on 16 vCPUs (AMD EPYC), summing to 9.4 min.", "BoltzTraP2, band interpolation and Boltzmann transport, 4 runs (11 atoms, 8 bands): from 6 s (128 irreducible k-points) to 43 s (2,974 irreducible k-points) on 4 vCPUs (Intel Xeon), summing to 69 s.", "BoltzTraP2, band interpolation and Boltzmann transport (11 atoms, 8 bands, 8,854 irreducible k-points): 3.9 min on 32 vCPUs (AMD EPYC).", "Together these used 4.7 vCPU-hours."]}}